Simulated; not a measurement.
{"formula": "Cs3Bi7Se12", "space_group": "Cm", "property": "band gap", "method": {"name": "HSE06, without phonons or spin–orbit coupling, but for the values that name the coupling", "program": "dft", "known_error": "In our tests on 56 compounds of Tl, Pb or Bi, HSE06 without spin–orbit coupling missed the measured gap by 0.5 eV on average, and was usually too wide."}, "notes": ["The change that spin–orbit coupling makes to the gap is from HSE06 made self-consistent with it.", "The gap with the coupling is the one to compare with measurement.", "In our tests on 16 gaps under 4 eV, HSE06 with the coupling was 0.2 eV narrower than measured on average, and it can be 1 eV narrower in an ionic crystal.", "Coordinates of k are in the reciprocal axes of the conventional cell.", "The remaining notes are on the crystal's structure and ground state.", "The ground state's band edges weren't searched for again with spin–orbit coupling, so its gap with that may be too wide. The ground state's two gaps alone don't show whether spin–orbit coupling has inverted the bands."], "caution": "Some of these results are doubtful; see the notes after them.", "values": {"band_gap_eV": 1.14, "gap_type": "direct", "valence_top_at": "zone-boundary point k = (1, 0, 0)", "conduction_bottom_at": "zone-boundary point k = (1, 0, 0)", "least_direct_gap_eV": 1.14, "band_gap_with_spin_orbit_eV": 0.53, "least_direct_gap_with_spin_orbit_eV": 0.53}, "structure": {"cell": {"a": 27.339, "b": 4.199, "c": 13.262, "beta": 107.61}, "sites": [["Cs", "2a", 0, 0, 0], ["Cs", "2a", 0.2717, 0, 0.7462], ["Cs", "2a", 0.6141, 0, 0.3116], ["Bi", "2a", 0.1384, 0, 0.8854], ["Bi", "2a", 0.3207, 0, 0.4031], ["Bi", "2a", 0.3607, 0, 0.0935], ["Bi", "2a", 0.5544, 0, 0.6238], ["Bi", "2a", 0.7269, 0, 0.1418], ["Bi", "2a", 0.9163, 0, 0.6621], ["Bi", "2a", 0.9613, 0, 0.3578], ["Se", "2a", 0.0325, 0, 0.7569], ["Se", "2a", 0.0661, 0, 0.4746], ["Se", "2a", 0.2163, 0, 0.2927], ["Se", "2a", 0.2468, 0, 1.0058], ["Se", "2a", 0.4087, 0, 0.7932], ["Se", "2a", 0.44, 0, 0.4991], ["Se", "2a", 0.4715, 0, 0.2104], ["Se", "2a", 0.6194, 0, 0.0297], ["Se", "2a", 0.659, 0, 0.7477], ["Se", "2a", 0.8093, 0, 0.5466], ["Se", "2a", 0.8415, 0, 0.2596], ["Se", "2a", 0.8654, 0, 0.9599]], "relaxed_in": "r²SCAN+rVV10", "starting_structure": "a measured one from the Crystallography Open Database"}, "ground_state": {"method": "r²SCAN+rVV10", "program": "dft", "energy_above_hull_meV_per_atom": 3, "band_gap_eV": 0.91, "band_gap_with_spin_orbit_eV": 0.37, "magnetic_order": "none"}, "notes_on_the_results": {"notes": ["In so narrow a gap the coupling may have inverted the bands, which this calculation doesn't check."]}, "run_times": {"this_property": ["HSE06 single point with band energies, 2 runs (22 atoms): 76 s (15 k-points, bands at 4 k-points) and 1.9 min (20 k-points, bands at 3 k-points) on 32 vCPUs (AMD EPYC).", "HSE06+SOC single point with band energies (22 atoms, 15 k-points, bands at 1 k-point): 4.2 min on 32 vCPUs (AMD EPYC).", "Together these used 3.9 vCPU-hours."]}}